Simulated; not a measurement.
{"formula": "Hf2RhIr", "space_group": "Pmmn", "property": "orbital make-up of the electronic states", "method": {"name": "r²SCAN, with Löwdin's projections of the states", "program": "our DFT code", "known_error": "In our tests on 61 crystals, our DFT code and VASP agreed within 0.05 eV on a centre and 1 point on a share nine times in ten, but another choice of orbitals often changes a share by 10 to 60% of itself, and typically moves a centre by 0.1 eV, or by 0.3 for an early metal's d and 0.7 for a metal's p."}, "notes": ["Our DFT code projects the states on free atoms' orbitals, made orthogonal by Löwdin's method, and our own script averages over energy, so counts and shares are approximate.", "A shell's centre is the mean energy of the middle 80% of its filled states, over all its element's atoms, and its marks are the means around their 10% and 90% points. Its count includes its share of the bonds, so a formally empty shell has one too.", "Energies are from the Fermi level, and states are counted down to −12 eV, or −17 for Hf 5d. A shell may have gaps between its marks, so its centre is a mean and needn't be a level. Weight in a distant band can pull a mark far out, and the centre too.", "Densities of states are of both spins, and are converged to about 5%, except beside narrow peaks and in dips. Those at the Fermi level are averaged over about 0.1 eV, so beside a steep edge they take in its tail.", "The rest of the states lies in shells that aren't named, such as most elements' outer s, or in no orbital, as between the atoms. Most metals' empty p shells aren't projected on, so their neighbours' counts and shares take in part of that weight.", "These states are calculated without spin–orbit coupling, which would split Hf 5d and Ir 5d."], "caution": "The crystal's structure or ground state is in some doubt; see the notes after the results.", "values": {"filled_shells": {"Hf 5d": {"electrons_per_atom": 2.9, "centre_eV": -3.3, "lower_mark_eV": -5.4, "upper_mark_eV": -0.6}, "Rh 4d": {"electrons_per_atom": 8.3, "centre_eV": -3.18, "lower_mark_eV": -4.9, "upper_mark_eV": -1.5}, "Ir 5d": {"electrons_per_atom": 7.9, "centre_eV": -3.6, "lower_mark_eV": -5.0, "upper_mark_eV": -1.9}}, "states_at_the_fermi_level_per_eV_per_atom": 0.66, "mean_states_per_eV_per_atom_in_ranges_from_the_fermi_level": {"−1.5 to 0 eV": 0.47, "−0.3 to 0 eV": 0.58, "0 to 0.3 eV": 0.65, "0 to 1.5 eV": 0.84}, "shares_at_the_fermi_level_percent": {"Hf 5d": 51, "Rh 4d": 20, "Ir 5d": 14, "the rest": 15}, "states_at_the_fermi_level_per_eV_per_atom_of_its_element": {"Hf 5d": 0.67, "Rh 4d": 0.53, "Ir 5d": 0.37}}, "structure": {"origin_choice": 2, "cell": {"a": 4.632, "b": 6.162, "c": 4.856}, "sites": [["Hf", "4e", 0.25, 0.5017, 0.235], ["Rh", "2a", 0.25, 0.25, 0.6992], ["Ir", "2b", 0.25, 0.75, 0.726]], "relaxed_in": "r²SCAN", "starting_structure": "a calculated one from the Open Quantum Materials Database"}, "ground_state": {"method": "r²SCAN", "program": "our DFT code", "energy_above_hull_meV_per_atom": 75, "magnetic_order": "none"}, "notes_on_the_results": {"notes": ["Within 1.5 eV of the Fermi level the density of states, per eV and atom and averaged over about 0.1 eV, is highest (1.04) at the upper end of that range. Within 1.5 eV of the Fermi level it is lowest (0.32) at −1.15 eV.", "The remaining notes are on the crystal's structure and ground state.", "The crystal lies 75 meV per atom above another structure of this formula, one from OQMD in space group Cmcm."]}, "run_times": {"this_property": ["Our DFT code, r²SCAN single point with density of states (8 atoms, 384 k-points, 2,156-point k-mesh for the density of states): 66 s on 16 vCPUs (Intel Xeon)."]}}